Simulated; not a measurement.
{"formula": "SrAg3Sb2", "space_group": "C2/m", "property": "orbital make-up of the electronic states", "method": {"name": "r²SCAN+rVV10, with Löwdin's projections of the states", "program": "our DFT code", "known_error": "In our tests on 61 crystals, our DFT code and VASP agreed within 0.05 eV on a centre and 1 point on a share nine times in ten, but another choice of orbitals often changes a share by 10 to 60% of itself, and typically moves a centre by 0.1 eV, or by 0.3 for an early metal's d and 0.7 for a metal's p."}, "notes": ["Our DFT code projects the states on free atoms' orbitals, made orthogonal by Löwdin's method, and our own script averages over energy, so counts and shares are approximate.", "A shell's centre is the mean energy of the middle 80% of its filled states, over all its element's atoms, and its marks are the means around their 10% and 90% points. Its count includes its share of the bonds, so a formally empty shell has one too.", "Energies are from the Fermi level, and states are counted down to −12 eV, or −17 for Sb 5s and Sb 5p. A shell may have gaps between its marks, so its centre is a mean and needn't be a level. Weight in a distant band can pull a mark far out, and the centre too.", "Densities of states are of both spins, and are converged to about 5%, except beside narrow peaks and in dips. Those at the Fermi level are averaged over about 0.1 eV, so beside a steep edge they take in its tail.", "The rest of the states lies in shells that aren't named, such as most elements' outer s, or in no orbital, as between the atoms. Most metals' empty p shells aren't projected on, so their neighbours' counts and shares take in part of that weight.", "The empty d shell of Sr is projected on for the shares, and not for the counts.", "The d shell of Sr is wide enough to take in part of the neighbours' states, so its weight at the Fermi level can be too high.", "These states are calculated without spin–orbit coupling, which would split Sb 5p."], "structure": {"cell": {"a": 17.401, "b": 4.552, "c": 8.172, "beta": 115.38}, "sites": [["Sr", "4i", 0.1402, 0, 0.0631], ["Ag", "4i", 0.0537, 0, 0.4062], ["Ag", "4i", 0.3054, 0, 0.5346], ["Ag", "4i", 0.4042, 0, 0.3347], ["Sb", "4i", 0.2047, 0, 0.7253], ["Sb", "4i", 0.4786, 0, 0.8076]], "relaxed_in": "r²SCAN+rVV10", "starting_structure": "a calculated one from the Alexandria database"}, "values": {"filled_shells": {"Ag 4d": {"electrons_per_atom": 9.9, "centre_eV": -5.0, "lower_mark_eV": -5.9, "upper_mark_eV": -3.8}, "Sb 5s": {"electrons_per_atom": 1.7, "centre_eV": -9.63, "lower_mark_eV": -11.0, "upper_mark_eV": -4.2}, "Sb 5p": {"electrons_per_atom": 4.2, "centre_eV": -2.88, "lower_mark_eV": -5.9, "upper_mark_eV": -0.8}}, "states_at_the_fermi_level_per_eV_per_atom": 0.25, "mean_states_per_eV_per_atom_in_ranges_from_the_fermi_level": {"−1.5 to 0 eV": 0.38, "−0.3 to 0 eV": 0.24, "0 to 0.3 eV": 0.22, "0 to 1.5 eV": 0.2}, "shares_at_the_fermi_level_percent": {"Sb 5p": 58, "Sr 4d": 12, "Ag 4d": 11, "Sb 5s": 4, "the rest": 15}, "states_at_the_fermi_level_per_eV_per_atom_of_its_element": {"Sr 4d": 0.18, "Ag 4d": 0.056, "Sb 5s": 0.032, "Sb 5p": 0.44}}, "ground_state": {"method": "r²SCAN+rVV10", "program": "our DFT code", "energy_above_hull_meV_per_atom": 36, "magnetic_order": "none"}, "notes_on_the_results": {"notes": ["Within 1.5 eV of the Fermi level the density of states, per eV and atom and averaged over about 0.1 eV, is highest (0.60) at −1.45 eV. Within 1.5 eV of the Fermi level it is lowest (0.083) at +1.00 eV."]}, "run_times": {"this_property": ["Our DFT code, r²SCAN+rVV10 single point with density of states, 2 runs (12 atoms, 320 k-points, 2,025-point k-mesh for the density of states): 1.9 to 2.3 min each on 16 vCPUs (Intel Xeon).", "Of these, the runs added for the analysis of the shells (methods run: r²SCAN+rVV10) used 37 vCPU-minutes.", "Of these, the runs added for the analysis of the Fermi level (methods run: r²SCAN+rVV10) used 31 vCPU-minutes.", "A calculation may also rest on runs that weren't added for it."]}}